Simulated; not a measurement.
{"fragment": "AlH3Cl", "formula": "AlH3Cl", "face": "IrAl(110)", "about": "Part of a network of reactions for the thermal atomic layer deposition of IrAl on itself. The slab was cut from the crystal at rev-vdW-DF2's lattice (a = 3.006 Å), and is 6.5 Å thick, with its lowest 50% of atoms held and Al and Ir outermost. In rev-vdW-DF2 it had the lowest surface energy, by only 1 to 3%, of 8 endings of 5 low-index faces that aren't polar, each in its smallest cell, at chemical potentials midway between those of the film's equilibria with its two neighbouring solids. In rev-vdW-DF2's tests of this slab with Cl, CO and an adatom, a finer k-mesh than the energies' moved an energy of adsorption by up to 0.04 eV (2.2%), a wider cell (where the site was the same) by 0.02 eV (1.0%), and more held layers by 0.08 eV (4.1%), where the percentages are of those energies' mean size.", "method": "Plane-wave PAW DFT. rev-vdW-DF2 made the structures and vibrations, from starts that learned potentials proposed, and r²SCAN+rVV10, optB88-vdW and RPBE are single points on those structures. optB88-vdW is close kin to rev-vdW-DF2, so their agreement shows little, and RPBE has no dispersion, so it binds large fragments too weakly. A star marks what is adsorbed. Each fragment is alone in its cell on a clean face, where a film that grows is crowded and rough. Energies are electronic, with no zero-point energy unless they say so. The slab is Al32Ir32, with its lowest 32 atoms held, in a cell of 1.02 nm² by 22.5 Å, with a dipole correction. Its k-mesh is 2×2 shifted for structures and 3×3 for energies, which are extrapolated from a Gaussian smearing of 0.2 eV. Each energy had a search for lower electronic states. rev-vdW-DF2's also tested for a magnet, and the other methods have spin only where it found one. Free molecules and solids were relaxed in rev-vdW-DF2 too, in cells and meshes of their own, and each method has one cutoff for them and the slab. Atoms count as bonded within 1.22 times the sum of their covalent radii plus 0.1 Å, and hollows of different stacking aren't told apart. Wavenumbers are with the slab held still, so by the reduced mass the stretch of a bond to one of its atoms is too low, by up to about half where that atom is much the lighter.", "search": "The learned potential PET-MAD relaxed 40 starts, which were made by docking it at random sites. It then tried 16 changes to the lowest. Another learned potential relaxed 96 more starts. DFT relaxed 2 of the proposed structures.", "known_errors": ["Against 9 binding energies of H, O and small molecules on Ru, Rh and Ir, derived from measurements, the mean absolute error was 0.33 eV (29% of the mean size) in rev-vdW-DF2, 0.49 (43%) in r²SCAN+rVV10, 0.33 (29%) in optB88-vdW and 0.29 (25%) in RPBE. In rev-vdW-DF2, all of them were too strong. RPBE's error is mostly that of NH₃ and two alkanes, which it binds too weakly or not at all. In rev-vdW-DF2, 7 differences between them of over 0.2 eV (0.61 on average) were 25% off, and 100% had the right sign. So rev-vdW-DF2 missed our pass mark (0.2 eV and 25%, with differences under 50% off and 85% right in sign). Trends between faces are barely tested. No measured case had a halogen, a precursor or a large ligand, or was on Mo or a compound.", "In all 26 whole reactions that were checked against tabulated enthalpies (of metal halides, carbonyls and RuO₄), all four methods put the way from the gaseous precursor to the film too far uphill, by a mean 1.6 to 1.9 eV a molecule (47% to 57% of the mean size). Their spread doesn't show this error, and how it's shared among the steps is unknown.", "A random 75 early fragments were searched again, about three times as hard and from another seed. In rev-vdW-DF2 that found a state over 0.1 eV lower (3% of a mean formation energy) in 6 of them, by at most 0.8 eV. The larger ones among them had had about 50 to 65 starts on PET-MAD, where later ones have 112."], "first_starts_that_became_something_else_on_PET-MAD": {"AlH2Cl* + H*": 15, "AlHCl* + 2 H*": 5, "AlCl* + 3 H*": 3, "AlHCl* + H2*": 2, "others": 1}, "formation_energy_eV": {"reaction": "Al(solid) + HCl(g) + H2(g) → AlH3Cl*", "rev-vdW-DF2": -3.79, "r²SCAN+rVV10": -4.26, "optB88-vdW": -3.84, "RPBE": -3.07, "range": "1.19 eV, 32% of their mean size (0.47 eV without RPBE)", "signs": "agree"}, "in_rev-vdW-DF2": {"bonded": "Al to 2 Al and 2 Ir; Cl to 1 Al; H to 1 Ir (×2)", "bonds_to_the_slab_Å": {"Al1–Ir(s)": [2.56, 2.56], "Al1–Al(s)": [2.9, 3.03], "Cl2–Al(s)": [2.53], "H3–Ir(s)": [1.64], "H4–Ir(s)": [1.64]}, "own_bonds_Å": {"Al1–Cl2": 2.25, "Al1–H4": 2.02, "Al1–H5": 1.58}, "bader_charge_e": 0.19, "bader_charges_e": {"Al1": 2.19, "Cl2": -0.84, "H3": -0.23, "H4": -0.23, "H5": -0.69}, "work_function_eV": {"clean": 5.22, "with_it": 5.33}, "d_band_centre_of_the_bonded_atoms_when_clean_eV": -1.69, "largest_move_of_a_slab_atom_Å": 0.18, "wavenumbers_cm-1": "89 92 142 181 257 266 291 378 513 559 717 723 1897 1950 1956", "poses_and_their_eV_above_it_on_the_structures_mesh": [["Al to 2 Al and 2 Ir; Cl to 1 Al; H to 1 Ir (×2)", 0.0], ["Al to 2 Al and 2 Ir; H to 1 Al; H to 1 Ir (×2)", 0.04]], "structure_Å": "Al1 0.00 0.00 1.97; Cl2 1.76 -1.24 2.63; H3 1.26 1.51 1.49; H4 -1.00 -1.69 1.50; H5 -0.80 0.56 3.22; Al(s) -1.81 1.28 -0.08; Al(s) 1.80 -1.28 0.10; Ir(s) -0.92 -1.23 -0.07; Ir(s) 0.85 1.28 -0.08"}, "run_times": ["a search for a fragment's poses with the learned potential PET-MAD (69 atoms): 334 s on 16 vCPUs (Intel Xeon).", "relaxations with a learned potential, and not DFT (69 atoms): 17 s on one shared H100.", "rev-vdW-DF2 relaxation of a slab, 3 runs (64 to 69 atoms): 18 to 90 s each on 16 vCPUs (AMD EPYC, Intel Xeon).", "rev-vdW-DF2 single point on a slab, with a search for lower electronic states, 4 runs (64 to 69 atoms): 18 to 836 s each on 16 vCPUs (AMD EPYC, Intel Xeon).", "r²SCAN+rVV10 single point on a slab, with a search for lower electronic states, 2 runs (64 to 69 atoms): 67 to 281 s each on 16 vCPUs (AMD EPYC, Intel Xeon).", "optB88-vdW single point on a slab, with a search for lower electronic states, 2 runs (64 to 69 atoms): 24 to 34 s each on 16 vCPUs (AMD EPYC).", "RPBE single point on a slab, with a search for lower electronic states, 2 runs (64 to 69 atoms): 18 to 53 s each on 16 vCPUs (AMD EPYC, Intel Xeon).", "rev-vdW-DF2 force constants of an adsorbate by finite differences in the DFT code (69 atoms): 503 s on 16 vCPUs (Intel Xeon)."]}